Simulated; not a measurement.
{"material": "amorphous Ge₂₅As₁₀Se₆₅", "nominal_atomic_percent": {"As": 10.0, "Ge": 25.0, "Se": 65.0}, "how_its_cells_were_made": "A learned potential (a NEP) cooled 6 melts of about 100 atoms (starting temperature 1200 K) at 0.7 K/ps, under 0.3 GPa, and another, PET-MAD, annealed them. VASP, in r²SCAN+rVV10 without spin, then relaxed each glass's atoms and volume at 0 K. The melts were cooled under a load, which was chosen to bring six trial glasses near their measured densities. So fast a quench leaves more disorder than a real glass has, and the composition may really crystallise or unmix.", "cell": "Number 4 of 6. One cell's values scatter about the glass's.", "atoms_in_the_cell": {"As": 10, "Ge": 25, "Se": 65}, "structure": {"method": "A learned potential's quench, last relaxed in r²SCAN+rVV10 by our DFT code.", "cubic_cell_side_angstrom": 14.591, "positions_angstrom": {"As": [[14.01, 7.47, 11.34], [3.43, 11.67, 12.94], [3.41, 1.18, 10.74], [3.09, 0.06, 0.03], [3.91, 6.04, 2.8], [5.97, 9.43, 9.51], [13.16, 5.49, 12.73], [1.57, 8.56, 1.43], [4.05, 5.19, 9.99], [0.5, 1.51, 3.23]], "Ge": [[8.2, 5.45, 13.0], [10.49, 0.6, 0.94], [10.03, 4.56, 6.27], [6.88, 11.55, 7.34], [12.85, 12.75, 10.36], [7.0, 7.87, 3.58], [13.25, 6.49, 1.99], [8.69, 7.97, 11.28], [7.49, 10.32, 1.79], [8.41, 12.94, 5.08], [13.53, 10.03, 2.91], [1.87, 2.38, 5.07], [4.0, 2.64, 2.19], [1.52, 13.42, 5.66], [8.9, 3.03, 14.56], [8.77, 1.44, 7.74], [14.01, 0.83, 11.17], [13.35, 4.25, 4.99], [10.93, 1.62, 4.57], [11.21, 11.53, 1.62], [1.86, 7.82, 8.51], [11.51, 10.02, 10.76], [5.78, 2.66, 8.74], [1.52, 10.58, 7.09], [1.12, 3.07, 12.5]], "Se": [[1.39, 13.85, 3.32], [3.98, 6.75, 8.17], [12.77, 4.25, 2.66], [3.96, 8.08, 1.51], [0.8, 5.13, 13.59], [0.08, 1.14, 13.43], [6.65, 11.75, 9.68], [6.85, 2.37, 6.66], [10.16, 3.28, 8.26], [12.17, 11.76, 3.82], [6.36, 10.15, 3.87], [9.17, 7.48, 4.49], [0.1, 2.95, 10.34], [1.71, 2.72, 1.56], [4.16, 2.75, 4.56], [4.98, 0.63, 1.4], [5.79, 0.81, 10.21], [5.02, 4.55, 1.22], [7.05, 7.96, 1.21], [12.07, 5.78, 6.25], [12.21, 7.97, 9.81], [11.1, 2.31, 14.01], [10.05, 14.59, 6.14], [6.72, 11.94, 0.2], [8.88, 5.29, 0.69], [8.12, 8.37, 9.04], [1.87, 10.03, 9.4], [5.56, 10.58, 13.25], [8.3, 1.32, 1.49], [1.21, 8.37, 6.28], [2.79, 12.27, 0.56], [9.42, 3.38, 4.27], [11.94, 0.53, 2.78], [1.26, 10.04, 3.37], [8.49, 0.01, 9.45], [8.47, 6.33, 6.45], [10.88, 13.15, 14.47], [9.7, 9.86, 12.28], [6.41, 4.75, 9.69], [4.32, 13.94, 12.62], [1.71, 0.86, 6.9], [0.44, 13.64, 9.96], [3.27, 11.88, 6.13], [9.74, 9.66, 1.49], [7.47, 3.23, 12.66], [5.52, 9.58, 7.14], [3.42, 3.15, 8.7], [6.75, 7.28, 12.49], [11.77, 0.19, 10.94], [12.41, 8.02, 3.57], [0.98, 6.42, 2.28], [13.18, 11.11, 12.03], [12.87, 2.08, 5.85], [3.5, 2.82, 12.5], [8.66, 12.95, 2.82], [6.29, 13.42, 6.02], [9.97, 5.99, 11.5], [12.38, 7.04, 14.42], [14.33, 12.07, 6.54], [1.03, 4.55, 5.64], [9.03, 11.1, 6.43], [11.36, 11.58, 8.95], [0.59, 6.17, 9.68], [13.18, 10.48, 0.65], [5.55, 6.29, 4.53]]}}, "density": {"method": "The volume that VASP's r²SCAN+rVV10 gave after the learned potential's quench.", "known_error": "It was about 4% under the measured density in 32 chalcogenide glasses and films.", "g_per_cm3": 4.12}, "thermal_conductivity": {"method": "Calculated by the harmonic theory of Allen and Feldman, in r²SCAN+rVV10 without spin, by our plane-wave PAW DFT code. That relaxed the cell's atoms again at its volume, to 0.003 eV/Å, and found its force constants by perturbation theory, at 300 eV and Γ. They were interpolated to 4×4×4 wavevectors, with the long-ranged forces of the Born charges. A mode's diffusivity sums its couplings to the others by the heat flux, and we gave that sum's delta function a Gaussian's standard deviation of 0.4 meV, which is four spacings of the lower half of the modes. The modes have Bose–Einstein statistics, and the structure is frozen at every temperature. Anharmonicity, the long free paths of sound waves, any electrons' heat and a film's interfaces are left out.", "known_error": "It usually reads low, and it failed its check on changes. For about 35 chalcogenide glasses and films at room temperature, it gave a median of about 0.75 of the measured value, and 0.6 to 1.15 for eight in ten. Most bulk selenides read about 0.7, as did Ge₂Sb₂Te₅, the best-measured film, while one laboratory's films and two Te-rich glasses mostly read high. It followed the changes among bulk Ge–Ga–Se glasses, but among like tellurides it did worse than assuming none. Other temperatures are unchecked, and many such glasses soften or crystallise below 600 K.", "cautions": ["Some of these results are doubtful; see the notes after them."], "at_300_k_w_per_m_k": 0.161, "along_x_y_and_z_at_300_k_w_per_m_k": [0.139, 0.23, 0.113], "by_temperature_w_per_m_k": {"100 K": 0.142, "150 K": 0.152, "200 K": 0.157, "250 K": 0.159, "300 K": 0.161, "400 K": 0.162, "500 K": 0.163, "600 K": 0.163}, "notes_on_the_results": {"cautions": ["In this cell, some interpolated modes away from Γ are imaginary, and are left out."]}}, "dielectric_response": {"method": "Perturbation theory in r²SCAN+rVV10 by our DFT code, on one shifted k-point, with the ions' part from the harmonic modes at Γ. One soft mode can dominate that part in a cell.", "known_error": "These weren't checked against measurements, and defect levels in a quenched cell's gap can inflate them. In 99 chalcogenide cells the electronic constant was a median 6% above that of a method in VASP, and the static one 9%.", "electronic_dielectric_constant": 6.32, "static_dielectric_constant": 10.5, "mean_born_charges_e": {"As": 1.43, "Ge": 2.45, "Se": -1.16}}, "run_times": ["r²SCAN+rVV10 relaxation, perturbation theory with a field and Allen–Feldman sums in our DFT code (100 atoms): 1,155 s on 16 vCPUs (AMD EPYC)."]}